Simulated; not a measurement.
{"formula": "C16H9N3O2S2", "space_group": "P2_1", "property": "effective masses", "method": {"name": "r²SCAN+rVV10 without spin–orbit coupling or phonons, as the bare bands' conductivity masses, averaged over each edge's carriers at 300 K", "program": "The DFT code and BoltzTraP2 26.3.1"}, "notes": ["A carrier's mass is the harmonic mean over directions.", "The distance to the next band is the least at one k-point, among the states within 0.1 eV of the edge.", "A density-of-states mass gives the effective density of states at 300 K, and can lie under the conductivity mass where a band isn't parabolic.", "Coordinates of k are in the reciprocal axes of the conventional cell."], "caution": "The crystal's structure or ground state is in some doubt; see the notes after the results.", "values": {"electron_mass_mₑ": 7.0, "electron_masses_by_direction_mₑ": {"at 5° from [101]": 4.6, "along b": 6.0, "at 14° from [10−1]": 22}, "electron_density_of_states_mass_mₑ": 5.0, "effective_density_of_conduction_states_at_300_K_per_cm3": 2.8e+20, "conduction_bottom_at": "zone-boundary point k = (0, 0, 0.5)", "distance_to_the_next_conduction_band_eV": 0.1, "hole_mass_mₑ": 3.6, "hole_masses_by_direction_mₑ": {"along b": 3.0, "at 11° from a": 3.2, "at 11° from the normal to the ab plane": 5.7}, "hole_density_of_states_mass_mₑ": 2.9, "effective_density_of_valence_states_at_300_K_per_cm3": 1.3e+20, "valence_top_at": "zone-boundary point k = (0.5, 0, 0)", "distance_to_the_next_valence_band_eV": 0.15}, "structure": {"cell": {"a": 9.543, "b": 7.087, "c": 11.15, "beta": 109.93}, "sites": [["C", "2a", 0.0154, 0, 0.335], ["C", "2a", 0.0226, 0.0559, 0.4558], ["C", "2a", 0.0727, 0.531, 0.154], ["C", "2a", 0.0876, 0.5645, 0.4813], ["C", "2a", 0.1254, 0.544, 0.289], ["C", "2a", 0.1546, 0.0057, 0.3173], ["C", "2a", 0.1679, 0.5023, 0.0867], ["C", "2a", 0.2476, 0.581, 0.5455], ["C", "2a", 0.2673, 0.0659, 0.4245], ["C", "2a", 0.2654, 0.7281, 0.7604], ["C", "2a", 0.2823, 0.5333, 0.353], ["C", "2a", 0.315, 0.6172, 0.6814], ["C", "2a", 0.3215, 0.4903, 0.1519], ["C", "2a", 0.3644, 0.7298, 0.8873], ["C", "2a", 0.3782, 0.5044, 0.2829], ["C", "2a", 0.4892, 0.6219, 0.904], ["H", "2a", 0.0855, 0.4498, 0.7364], ["H", "2a", 0.1232, 0.4934, -0.0164], ["H", "2a", 0.1717, 0.9673, 0.2294], ["H", "2a", 0.1628, 0.8082, 0.7269], ["H", "2a", 0.3443, 0.8065, 0.9637], ["H", "2a", 0.3843, 0.0839, 0.4374], ["H", "2a", 0.3954, 0.4706, 0.098], ["H", "2a", 0.4153, 0.1041, 0.0103], ["H", "2a", 0.497, 0.4943, 0.3338], ["O", "2a", 0.1367, 0.9502, 1.0142], ["O", "2a", 0.1601, 0.1589, 0.88], ["N", "2a", 0.0323, 0.5509, 0.3558], ["N", "2a", 0.0854, 0.0483, 0.9177], ["N", "2a", 0.3392, 0.5565, 0.4811], ["S", "2a", 0.2048, 0.1104, 0.5476], ["S", "2a", 0.4868, 0.5193, 0.7651]], "relaxed_in": "r²SCAN+rVV10", "starting_structure": "a measured one from the Crystallography Open Database"}, "ground_state": {"method": "r²SCAN+rVV10", "program": "dft", "energy_above_hull_meV_per_atom": 367, "magnetic_order": "none"}, "notes_on_the_results": {"notes": ["The remaining notes are on the crystal's structure and ground state.", "Its volume ends 7% smaller than in the measured structure from which it began. The calculation leaves out thermal and zero-point expansion.", "In our tests on crystals of molecules, so narrow a gap in r²SCAN+rVV10 was typically 25 to 40% narrower than HSE06's, which may itself be too narrow."], "on_the_method": {"known_error": "We have no test on crystals of molecules or on bands as narrow as its electrons' and holes', whose masses depend strongly on the functional, and whose real carriers often hop as small polarons."}}, "run_times": {"this_property": ["r²SCAN+rVV10 single point with band energies, 5 runs (64 atoms, 18 k-points): from 21 s (bands at 26 k-points) to 3.2 min (bands at 320 k-points) on 16 vCPUs, summing to 8.4 min.", "BoltzTraP2, band interpolation and Boltzmann transport (64 atoms, 4 bands, 248 irreducible k-points): 2 s on 4 vCPUs (AMD EPYC).", "Together these used 2.2 vCPU-hours."]}}